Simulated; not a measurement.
{"formula": "Mg2SiO4", "space_group": "Pnma", "property": "electronic permittivity and Born charges", "method": {"name": "HSE06 perturbation theory, with the ions held, on the structure from r²SCAN", "program": "our DFT code", "known_error": "In our tests of HSE06 on 19 crystals without moments, the electronic permittivity was typically 2% from the measured one, and at worst 35% too low."}, "notes": ["The indices and the reflectance, at normal incidence, hold well below the gap and above the vibrations, and the polarisability is by Clausius and Mossotti's relation. A single permittivity is a mean over directions, and the single index and the reflectance follow from the mean electronic permittivity. The principal indices are listed lowest first, and the birefringence is their spread.", "Tensors have x along a and y in the plane of a and b, and a Born tensor is that of the atom at its site's listed position, with a row for each direction of the field. An element's sites are numbered in the structure's order.", "The structure's stability wasn't tested in HSE06.", "The remaining notes are on the crystal's structure and ground state.", "The gap in r²SCAN is typically 20 to 30% too narrow, by our tests."], "caution": "The crystal's structure or ground state is in some doubt; see the notes after the results.", "structure": {"cell": {"a": 10.183, "b": 5.974, "c": 4.752}, "sites": [["Mg", "4a", 0, 0, 0], ["Mg", "4c", 0.2233, 0.25, 0.4911], ["Si", "4c", 0.4062, 0.25, 0.9259], ["O", "4c", 0.0535, 0.25, 0.722], ["O", "4c", 0.4084, 0.25, 0.266], ["O", "8d", 0.163, 0.5326, 0.2765]], "relaxed_in": "r²SCAN", "starting_structure": "a measured one from the Crystallography Open Database"}, "values": {"electronic_permittivity": 2.68, "refractive_index": 1.64, "principal_refractive_indices": [1.623, 1.637, 1.655], "birefringence": 0.032, "reflectance_below_the_gap": 0.059, "electronic_polarisability_Å3_per_formula_unit": 6.21, "electronic_permittivity_tensor": [[2.63, 0, 0], [0, 2.68, 0], [0, 0, 2.74]], "born_charges_e": [{"site": "Mg1", "mean": 2.0, "tensor": [[1.77, -0.27, 0.09], [-0.24, 2.01, -0.14], [0, 0, 2.22]]}, {"site": "Mg2", "mean": 2.14, "tensor": [[2.33, 0, 0.08], [0, 2.1, 0], [-0.01, 0, 1.98]]}, {"site": "Si", "mean": 2.9, "tensor": [[2.66, 0, 0.02], [0, 2.93, 0], [0.01, 0, 3.12]]}, {"site": "O1", "mean": -1.75, "tensor": [[-2.03, 0, -0.12], [0, -1.57, 0], [-0.07, 0, -1.66]]}, {"site": "O2", "mean": -1.79, "tensor": [[-1.44, 0, 0], [0, -1.51, 0], [-0.01, 0, -2.41]]}, {"site": "O3", "mean": -1.75, "tensor": [[-1.64, 0.22, 0.11], [0.24, -1.98, -0.1], [0.08, -0.04, -1.63]]}]}, "measured": ["Measured: refractive index 1.65 (orthorhombic, at 589 nm).", "Measured: refractive index 1.63 (forsterite, at 589 nm, single listed value).", "Measured: size of the birefringence 0.035 (forsterite, at 589 nm).", "Measured: size of the birefringence 0.035 (forsterite, at 589 nm, gamma minus alpha)."], "ground_state": {"method": "r²SCAN", "program": "our DFT code", "energy_above_hull_meV_per_atom": 0, "magnetic_order": "none"}, "notes_on_the_results": {"notes": ["The field's k-mesh was a little too coarse. So the response is corrected by two thirds of the change that r²SCAN shows from that mesh to a converged one, since HSE06's electronic permittivity changed by about that share in our tests. Uncorrected, its mean is 2.68.", "The remaining notes are on the crystal's structure and ground state.", "Only estimates put some other structures of this formula higher, so one may still be lower. They rest partly on a stored DFT result in ABINIT's r²SCAN, shifted by a fit to the scale of our DFT code's r²SCAN, and partly on structures that a learned potential relaxed, and DFT didn't."]}, "run_times": {"this_property": ["Our DFT code, HSE06 single point (28 atoms, 12 k-points): 32 s on 16 vCPUs (Intel Xeon).", "Our DFT code, HSE06 DFPT permittivity and Born charges with their ground state (28 atoms, 12 k-points): 4.9 min on 16 vCPUs (AMD EPYC).", "Our DFT code, r²SCAN DFPT permittivity and Born charges with their ground state, 2 runs (28 atoms): 21 s (12 k-points) and 81 s (36 k-points) on 16 vCPUs (AMD EPYC).", "Together these used 1.9 vCPU-hours."]}}